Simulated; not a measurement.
{"formula": "KMnPO3F3", "space_group": "P2_1/c", "property": "magnetic ground state among collinear orders", "method": {"name": "r²SCAN+U (U = 1.7 eV on Mn)", "program": "dft", "known_error": "On oxides and halides with a U in our tests, it told rightly whether a magnet has a net moment or is an antiferromagnet in 158 of 184, missed measured ordered moments by 0.3 μB on average, and gave an order to 10 of 11 that really have none. Its competing phases and elements may have used one too. Put on one zero, their energies agreed within 0.13 meV per atom in nine of ten, but about one magnetic run in fifty ended in another state."}, "notes": ["The moments are spins alone, and a site's is that within a sphere whose radius is about 0.4 of its atom's shortest bond.", "A label such as Mn1 counts that element's sites, in the structure's order.", "In our tests on oxides, the gap in r²SCAN with a U missed measured ones by 0.5 eV on average, and was about as often too wide as too narrow."], "caution": "Some of these results are doubtful; see the notes after them.", "structure": {"cell": {"a": 5.415, "b": 12.513, "c": 7.751, "beta": 114.62}, "sites": [["K", "4e", 0.1523, 0.2003, 0.69], ["Mn", "2a", 0, 0, 0], ["Mn", "2d", 0.5, 0, 0.5], ["P", "4e", 0.3712, 0.6075, 0.3141], ["O", "4e", 0.1816, 0.6052, 0.4133], ["O", "4e", 0.3013, 0.5248, 0.1568], ["O", "4e", 0.333, 0.1152, 0.0542], ["F", "4e", 0.1661, 0.5562, 0.7443], ["F", "4e", 0.2931, 0.7186, 0.2071], ["F", "4e", 0.3621, 0.1356, 0.455]], "relaxed_in": "r²SCAN+U (U = 1.7 eV on Mn)", "starting_structure": "a measured one from the Crystallography Open Database"}, "values": {"magnetic_order": "ferromagnetic", "kind_of_order_is_decided_in_this_method": false, "net_moment_μB_per_formula_unit": 4.0, "magnetisation_T": 0.39, "site_moments_μB": {"Mn1": 3.32, "Mn2": 3.26, "O3": 0.04, "F1": 0.04}, "list_of_orders": [{"order": "parallel spins", "energy_meV_per_magnetic_atom": 0}, {"order": "spins opposed in none of the Mn1–Mn2 pairs at 3.69 Å, none of the Mn1–Mn1 pairs at 5.42 Å and half of the Mn1–Mn2 pairs at 6.82 Å", "energy_meV_per_magnetic_atom": 0.0}, {"order": "spins opposed in none of the Mn1–Mn2 pairs at 3.69 Å, none of the Mn1–Mn1 pairs at 5.42 Å and all of the Mn1–Mn2 pairs at 6.82 Å", "energy_meV_per_magnetic_atom": 0.1}, {"order": "spins opposed in all of the Mn1–Mn2 pairs at 3.69 Å, all of the Mn1–Mn1 pairs at 5.42 Å and half of the Mn1–Mn2 pairs at 6.82 Å", "energy_meV_per_magnetic_atom": 7.5}]}, "ground_state": {"method": "r²SCAN+U", "program": "dft", "energy_above_hull_meV_per_atom": 0}, "notes_on_the_results": {"notes": ["By their coarse meshes of k-points, the list's energies can be several meV off.", "The magnetic order is undecided, since the lowest states are too close to rank with confidence. One of them has opposed spins and no net moment, and the values are for another.", "This is the lowest state found from 20 collinear starts. The list's distances and energies, per Mn, are from rougher runs with fewer k-points, on the structure relaxed from parallel spins. With the full k-points, and relaxed only where that promised a gain, the best other state of short period lies 0.1 meV per Mn higher. An order that turns over less often, as with two layers up and two down, lies closer to parallel spins, at 0.0 meV per Mn with the full k-points, but isn't counted as the best other state. In the rougher runs, an opposed order at +1.5 meV per Mn has a gap in r²SCAN+U that is 0.23 eV wider than parallel spins'. The list leaves out further states, from +1.5 up.", "The electrons with a U may settle in several states, and this is the lowest that a search found in this cell."]}}